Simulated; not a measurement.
{"material": "amorphous SiO₂/largely crystalline HfO₂ with an oxide layer of 50% Lu and 50% Ti", "family": "dipole layers between amorphous silica and largely crystalline hafnia", "design": {"dopant": "Lu", "codopant": "Ti", "share": 50}, "added_cations_1e14_per_cm2": {"Lu": 3.63, "Ti": 3.63}, "method": "Learned potentials made this structure. NEP89 quenched the two films, and PET-MAD relaxed them, and then, with every mass set to 25 u, melted the middle of the stack at 5000 K, held it at 3200 K for 4.5 ps, cooled it to 1400 K in 9 ps and then to 100 K, and relaxed it. r²SCAN at 500 eV (PAW, Γ point, dipole correction) then relaxed it for up to 12 steps, towards 0.12 eV/Å. Atoms tagged 0 stayed where the potentials put them, and those tagged 2 moved as one body. The undoped stacks' and crystalline oxides' values were calculated beforehand in the DFT code, with the same PAW files. A threshold shift is the vacuum step of a blank, which is the same stack with a layer of HfO₂, less this stack's.", "check_against_measurements": "This method missed its check: for six elements, differences between mean shifts were 0.32 V off, where 0.25 was allowed and predicting no change gives 0.44. That supports a large change's direction, and not its size. The other quantities are unchecked. No measured shift was compared for Lu. Measured with Ti alone, in other stacks: about +0.25 V for 1 nm of its oxide (Maeng et al., Applied Physics Letters 96, 082905, 2010).", "limits": "There is no silicon channel, gate metal or fixed charge, and the layer was put at the interface by hand. The potentials have no explicit long-range electrostatics. PET-MAD's energies favour large dipoles more than r²SCAN's do, so it probably exaggerates differences between layers. The slab's free faces can set its gap. The melt's height is fixed by an assumed volume for each oxide, which the added thickness mostly repeats.", "note": "This is one small glass. Its step scatters from glass to glass by 0.6 to 1.2 V, depending on the layer, so only the mean of many is a prediction. A state's shares are as the DFT code divides it among the atoms, and another division would give other shares.", "zero_of_the_shifts": "The blank only adds HfO₂ to HfO₂, which should shift nothing, yet its vacuum step lies 0.26 ± 0.05 V from that of the stack with no layer, for an unknown cause. So the zero of these shifts is unsure by about that much, and those from the blank were mostly more negative than the measured ones. This layer's mean shift is negative from the blank and positive from the stack with no layer, so the calculation doesn't show which way it moves a threshold.", "threshold_shift_of_all_cells_V": {"mean": -0.128, "standard_error": 0.069, "cells": 127, "mean_from_the_stack_with_no_layer": 0.135}, "r2SCAN": {"vacuum_step_hafnia_less_silica_eV": -2.728, "slab_gap_eV": 1.66, "highest_filled_state_shares": {"O": 0.93, "Si": 0.03, "Hf": 0.0, "Ti": 0.0, "Lu": 0.03}, "lowest_empty_state_shares": {"O": 0.2, "Si": 0.01, "Hf": 0.01, "Ti": 0.77, "Lu": 0.01}, "threshold_shift_V": 1.955, "largest_force_left_eV_per_angstrom": 2.505, "dopants": {"Lu": {"effective_coordination_number": 4.9, "oxygen_bond_angstrom": 2.212, "share_of_its_oxygens_on_Si": 0.5, "share_of_its_oxygens_on_Hf": 0.45}, "Ti": {"effective_coordination_number": 4.42, "oxygen_bond_angstrom": 1.881, "share_of_its_oxygens_on_Si": 0.4, "share_of_its_oxygens_on_Hf": 0.47}}, "Si_O_Si_bridges": 42, "oxygens_on_one_Si": 13, "O_O_bonds": 0}, "structure_from_the_learned_potentials": {"cell_angstrom": [10.5, 10.5, 29.0], "elements": "O O O O O O Si O O O O Si O Si O O O O O O Si Si O O O Si O O Si Si O O Si O O O Si Si O O O Si O Si O Si O O O O O Si Si Si O O Si Si O Si O Si O Si O O O Si O O O Si O O O Hf O O O Hf Hf Hf O O O Hf Hf O O O O O O O O O O O Hf O O Hf O Hf O Hf O O Hf Hf O O Hf O O Hf Hf Hf O O O O O Hf Hf Hf O O O O O O Hf O O O Hf Hf O O Hf Hf O O O Ti Ti O Lu Ti Lu O O O O O O O O O Ti O Lu O Lu O", "tags": "1000110101101101010001000110101111010011010010111001100011011011001000101211222212112122121222211111122121122121211221122221211112122112111222121111111111111111111111", "positions_angstrom": [[10.101, 5.429, 13.443], [0.661, 9.747, 8.14], [6.392, 0.08, 5.875], [7.056, 6.276, 7.765], [3.205, 8.236, 16.128], [6.655, 4.548, 9.785], [3.548, 4.322, 8.386], [8.953, 10.406, 14.037], [1.014, 5.761, 5.517], [10.39, 0.251, 10.409], [4.033, 8.442, 13.535], [2.032, 4.522, 5.816], [2.996, 6.626, 11.882], [6.482, 9.448, 9.935], [0.21, 8.219, 6.022], [8.719, 2.081, 9.425], [8.786, 9.761, 6.864], [3.391, 5.183, 9.815], [6.623, 9.384, 8.289], [3.448, 2.837, 9.034], [7.683, 5.137, 8.696], [3.617, 9.374, 9.749], [4.848, 4.446, 7.417], [6.923, 8.059, 5.939], [3.56, 4.6, 5.164], [10.052, 6.734, 9.464], [6.547, 5.492, 12.121], [0.083, 6.417, 7.928], [0.616, 9.487, 9.723], [8.781, 2.547, 7.889], [5.008, 10.083, 10.396], [1.329, 4.284, 11.797], [2.014, 0.273, 13.211], [3.097, 1.063, 12.392], [0.452, 0.403, 5.761], [9.054, 1.585, 12.025], [10.4, 6.648, 6.318], [6.131, 1.59, 6.442], [0.27, 6.123, 10.782], [2.571, 0.141, 14.82], [1.228, 3.154, 5.367], [10.322, 4.997, 11.888], [7.602, 1.926, 7.001], [0.953, 1.858, 6.328], [10.034, 8.292, 9.81], [5.069, 4.354, 5.81], [8.625, 6.065, 9.592], [2.063, 9.079, 10.338], [7.655, 10.456, 10.46], [2.431, 1.623, 6.937], [10.278, 2.245, 7.382], [9.546, 1.313, 13.509], [8.914, 0.934, 10.562], [3.51, 1.493, 8.13], [5.62, 2.829, 5.49], [5.017, 1.381, 7.596], [2.607, 7.806, 13.013], [7.235, 4.242, 11.42], [8.871, 6.285, 5.832], [2.787, 4.969, 11.442], [0.693, 1.19, 13.619], [7.275, 6.494, 6.173], [6.624, 2.793, 11.702], [9.756, 5.834, 14.976], [2.263, 4.556, 7.428], [8.531, 4.134, 7.757], [6.67, 8.025, 10.608], [10.399, 9.663, 6.694], [6.222, 5.468, 5.418], [3.064, 0.186, 8.939], [4.144, 7.926, 9.366], [7.186, 9.444, 6.754], [6.331, 3.972, 16.956], [4.021, 10.157, 23.824], [3.727, 8.738, 19.245], [9.426, 7.742, 19.687], [9.258, 2.51, 21.822], [7.518, 7.717, 23.778], [7.523, 10.16, 23.826], [5.769, 3.758, 23.406], [5.831, 2.764, 19.787], [7.52, 1.1, 22.301], [9.272, 1.424, 18.236], [7.504, 1.42, 20.145], [4.019, 2.464, 23.773], [9.177, 2.832, 19.672], [4.024, 6.344, 22.3], [9.27, 10.48, 22.012], [6.102, 9.487, 19.007], [4.018, 4.908, 23.832], [2.3, 0.875, 18.202], [2.264, 2.504, 21.821], [0.524, 4.904, 23.836], [9.266, 7.758, 21.821], [5.772, 10.481, 22.009], [1.695, 3.396, 17.653], [9.479, 6.643, 18.051], [3.941, 2.604, 16.248], [2.204, 2.612, 19.552], [7.525, 6.878, 19.981], [0.569, 1.31, 20.152], [5.773, 9.009, 23.398], [5.766, 2.508, 21.818], [4.487, 4.533, 17.264], [7.519, 4.909, 23.836], [0.454, 5.074, 18.155], [7.385, 3.996, 19.685], [0.514, 2.462, 23.777], [9.268, 3.759, 23.411], [5.595, 7.582, 19.579], [5.772, 5.228, 22.016], [3.997, 1.339, 20.187], [7.52, 6.348, 22.306], [4.023, 6.443, 20.254], [5.559, 6.254, 18.057], [2.274, 9.006, 23.399], [0.524, 6.342, 22.304], [7.52, 0.301, 18.115], [0.545, 5.529, 16.011], [2.28, 7.753, 21.814], [7.513, 2.466, 23.779], [4.028, 7.715, 23.772], [9.272, 5.232, 22.024], [2.303, 7.389, 19.664], [4.02, 1.095, 22.299], [0.258, 0.022, 18.588], [0.511, 6.399, 20.156], [8.963, 9.564, 19.076], [8.435, 5.036, 15.584], [0.529, 7.712, 23.771], [2.16, 6.32, 17.95], [2.272, 5.226, 22.014], [9.271, 9.011, 23.404], [4.67, 10.385, 16.654], [0.852, 8.804, 19.39], [0.522, 10.153, 23.83], [9.35, 9.306, 15.568], [4.289, 0.021, 18.621], [4.065, 3.71, 19.122], [2.268, 10.478, 22.01], [0.519, 1.094, 22.303], [2.27, 3.758, 23.406], [9.27, 4.008, 17.991], [5.773, 7.757, 21.814], [5.154, 0.581, 14.36], [7.668, 3.218, 15.425], [4.01, 9.516, 15.055], [6.155, 2.94, 14.533], [4.866, 2.314, 12.663], [5.47, 1.547, 15.838], [5.298, 6.552, 10.706], [5.746, 1.492, 18.233], [9.485, 7.428, 15.064], [3.619, 5.436, 15.749], [7.337, 1.582, 16.333], [3.9, 4.106, 12.163], [1.685, 9.191, 12.85], [9.112, 2.549, 14.475], [7.802, 9.442, 16.682], [1.846, 6.984, 14.176], [2.329, 6.621, 15.902], [0.302, 10.34, 16.572], [1.953, 1.746, 16.243], [8.924, 4.262, 11.482], [7.644, 5.427, 17.925], [0.563, 3.82, 19.854]]}, "structure_after_r2SCAN": {"cell_angstrom": [10.5, 10.5, 29.0], "elements": "O O O O O O Si O O O O Si O Si O O O O O O Si Si O O O Si O O Si Si O O Si O O O Si Si O O O Si O Si O Si O O O O O Si Si Si O O Si Si O Si O Si O Si O O O Si O O O Si O O O Hf O O O Hf Hf Hf O O O Hf Hf O O O O O O O O O O O Hf O O Hf O Hf O Hf O O Hf Hf O O Hf O O Hf Hf Hf O O O O O Hf Hf Hf O O O O O O Hf O O O Hf Hf O O Hf Hf O O O Ti Ti O Lu Ti Lu O O O O O O O O O Ti O Lu O Lu O", "tags": "1000110101101101010001000110101111010011010010111001100011011011001000101211222212112122121222211111122121122121211221122221211112122112111222121111111111111111111111", "positions_angstrom": [[10.429, 4.697, 13.282], [0.661, 9.747, 8.14], [6.392, 0.08, 5.875], [7.056, 6.276, 7.765], [3.504, 7.629, 15.945], [6.662, 4.463, 9.726], [3.548, 4.322, 8.386], [9.344, 9.853, 13.663], [1.014, 5.761, 5.517], [10.325, 0.272, 10.374], [4.161, 7.724, 13.226], [2.032, 4.522, 5.816], [3.016, 5.872, 11.983], [6.508, 9.505, 9.933], [0.21, 8.219, 6.022], [8.723, 2.108, 9.437], [8.786, 9.761, 6.864], [3.525, 5.113, 9.808], [6.623, 9.384, 8.289], [3.448, 2.837, 9.034], [7.683, 5.137, 8.696], [3.503, 9.63, 10.137], [4.848, 4.446, 7.417], [6.923, 8.059, 5.939], [3.56, 4.6, 5.164], [10.055, 6.687, 9.48], [6.488, 5.249, 12.127], [0.083, 6.417, 7.928], [0.508, 9.494, 9.705], [8.781, 2.547, 7.889], [5.136, 10.411, 10.413], [1.304, 3.846, 11.25], [2.164, -0.495, 12.937], [3.205, 0.02, 11.829], [0.452, 0.403, 5.761], [9.166, 1.515, 12.13], [10.4, 6.648, 6.318], [6.131, 1.59, 6.442], [0.276, 6.002, 10.779], [2.87, -0.506, 14.486], [1.228, 3.154, 5.367], [10.398, 4.651, 11.644], [7.602, 1.926, 7.001], [0.953, 1.858, 6.328], [10.002, 8.246, 9.83], [5.069, 4.354, 5.81], [8.599, 6.08, 9.606], [1.897, 9.216, 10.432], [7.674, 10.489, 10.499], [2.431, 1.623, 6.937], [10.278, 2.245, 7.382], [9.87, 0.835, 13.39], [8.901, 0.998, 10.598], [3.51, 1.493, 8.13], [5.62, 2.829, 5.49], [5.017, 1.381, 7.596], [2.641, 7.099, 12.971], [7.211, 4.089, 11.301], [8.871, 6.285, 5.832], [2.876, 4.356, 11.238], [1.032, 0.641, 13.356], [7.275, 6.494, 6.173], [6.739, 2.572, 11.475], [10.038, 5.104, 14.797], [2.263, 4.556, 7.428], [8.531, 4.134, 7.757], [6.633, 8.121, 10.707], [10.399, 9.663, 6.694], [6.222, 5.468, 5.418], [3.064, 0.186, 8.939], [4.065, 8.143, 10.015], [7.186, 9.444, 6.754], [6.571, 3.162, 16.668], [4.237, 9.278, 23.509], [3.956, 7.997, 19.025], [9.644, 6.945, 19.372], [9.474, 1.631, 21.507], [7.734, 6.837, 23.463], [7.739, 9.28, 23.512], [5.985, 2.878, 23.091], [6.064, 1.921, 19.496], [7.736, 0.22, 21.986], [9.487, 0.603, 17.892], [7.744, 0.57, 19.85], [4.235, 1.585, 23.458], [9.394, 1.974, 19.361], [4.24, 5.465, 21.986], [9.487, 9.601, 21.698], [6.307, 8.61, 18.536], [4.234, 4.028, 23.517], [2.538, 0.105, 17.774], [2.48, 1.624, 21.506], [0.74, 4.024, 23.521], [9.482, 6.878, 21.506], [5.989, 9.602, 21.694], [1.986, 2.65, 17.358], [9.701, 5.828, 17.776], [4.178, 1.869, 15.84], [2.448, 1.747, 19.219], [7.736, 6.064, 19.667], [0.816, 0.422, 19.811], [5.989, 8.13, 23.084], [5.982, 1.628, 21.503], [4.698, 3.658, 16.942], [7.735, 4.029, 23.521], [0.68, 4.27, 17.918], [7.618, 3.151, 19.393], [0.73, 1.582, 23.462], [9.484, 2.879, 23.096], [5.8, 6.762, 19.255], [5.988, 4.349, 21.702], [4.188, 0.44, 19.851], [7.736, 5.468, 21.991], [4.229, 5.626, 19.95], [5.768, 5.419, 17.773], [2.49, 8.127, 23.084], [0.74, 5.462, 21.989], [7.709, -0.537, 17.714], [0.805, 4.766, 15.834], [2.496, 6.874, 21.499], [7.729, 1.586, 23.464], [4.244, 6.835, 23.457], [9.488, 4.352, 21.709], [2.531, 6.65, 19.406], [4.236, 0.216, 21.984], [0.461, -0.796, 18.209], [0.738, 5.576, 19.857], [9.172, 8.744, 18.712], [8.695, 4.331, 15.394], [0.745, 6.833, 23.456], [2.403, 5.548, 17.729], [2.488, 4.346, 21.699], [9.487, 8.131, 23.089], [5.146, 9.687, 16.205], [1.048, 7.993, 19.045], [0.738, 9.274, 23.515], [9.65, 8.588, 15.132], [4.505, -0.784, 18.177], [4.307, 2.858, 18.82], [2.485, 9.598, 21.695], [0.736, 0.214, 21.988], [2.486, 2.878, 23.092], [9.506, 3.19, 17.713], [5.989, 6.877, 21.499], [5.333, -0.053, 13.802], [8.005, 2.479, 15.277], [4.282, 8.82, 14.785], [6.656, 2.224, 14.174], [5.044, 1.389, 11.86], [5.731, 0.906, 15.238], [5.27, 6.634, 11.007], [5.968, 0.658, 17.998], [9.747, 6.692, 14.809], [3.88, 4.774, 15.522], [7.506, 0.792, 16.023], [3.8, 3.17, 11.796], [1.666, 8.43, 12.829], [9.673, 1.817, 14.669], [8.117, 8.715, 16.242], [1.933, 6.383, 14.213], [2.61, 5.937, 15.82], [0.567, 9.578, 16.184], [2.056, 1.08, 15.825], [8.896, 4.134, 11.315], [7.861, 4.631, 17.661], [0.797, 2.946, 19.565]]}, "run_times": ["melt and quench of 2 cells with the learned potential PET-MAD, 64 runs (166 atoms): 2,174 to 5,168 s each on 4 vCPUs (AMD EPYC, Intel Xeon).", "r²SCAN relaxation, 128 runs (166 atoms): 127 to 1,199 s each on 16 vCPUs (AMD EPYC, Intel Xeon).", "HSE06 single point, 3 runs (166 atoms): 508 to 997 s each on 16 vCPUs (AMD EPYC, Intel Xeon)."]}